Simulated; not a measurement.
{"formula": "Rh3Pt2Cu", "space_group": "C2/m", "property": "Bader charges", "method": {"name": "r²SCAN, with Bader's analysis of the density", "program": "our DFT code", "known_error": "In our tests on over 100 crystals, our DFT code's and VASP's mean charges of an element differed by 0.01 e in the median, and by about 0.3 e at most, in perchlorates, where our DFT code's match a calculation with all the electrons."}, "notes": ["A Bader charge is not an oxidation state: in a salt it's usually smaller, and in an alloy it also counts how the atoms share the space.", "Our own script averages the atoms' charges, and gives any maximum of the density on a bond between two like atoms of a non-metal or metalloid to those atoms.", "Electrons between the atoms, as in an electride, count as an atom's unless the density has a maximum there.", "The values leave out spin–orbit coupling.", "The remaining notes are on the crystal's structure and ground state.", "The magnetic orders were compared without spin–orbit coupling, which is strong on Rh, and can change which is lowest.", "r²SCAN can give a metal moments that are too large, or that the real one lacks, and can choose the wrong order."], "structure": {"cell": {"a": 11.485, "b": 3.817, "c": 8.588, "beta": 116.48}, "sites": [["Rh", "4i", 0.0439, 0, 0.3795], ["Rh", "4i", 0.2909, 0, 0.6206], ["Rh", "4i", 0.3763, 0, 0.3797], ["Pt", "4i", 0.2109, 0, 0.8718], ["Pt", "4i", 0.4623, 0, 0.1268], ["Cu", "4i", 0.1242, 0, 0.1257]], "relaxed_in": "r²SCAN", "starting_structure": "a calculated one from the Alexandria database"}, "values": {"mean_charges_e": {"Rh": 0.06, "Pt": -0.28, "Cu": 0.37}, "mean_basin_volumes_Å3": {"Rh": 13.8, "Pt": 16.3, "Cu": 10.3}}, "ground_state": {"method": "r²SCAN", "program": "our DFT code", "energy_above_hull_meV_per_atom": 64, "magnetic_order": "ferromagnetic"}, "run_times": {"this_property": ["Our DFT code, r²SCAN single point with Bader charges (12 atoms, 648 k-points, spin-polarised): 2.8 min on 16 vCPUs (Intel Xeon)."]}}